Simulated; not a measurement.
{"formula": "NaMgP", "space_group": "P4/nmm", "property": "band gap", "method": {"name": "HSE06, without phonons or spin–orbit coupling, but for the values that name the coupling", "program": "dft", "known_error": "In our tests on 150 semiconductors to which it gave 1 to 4 eV, HSE06 missed the measured gap by 0.3 eV on average, and was up to about 1 eV too narrow in ionic ones."}, "values": {"band_gap_eV": 2.57, "gap_type": "direct", "valence_top_at": "Γ", "conduction_bottom_at": "Γ", "least_direct_gap_eV": 2.57, "band_gap_with_spin_orbit_eV": 2.55}, "structure": {"origin_choice": 2, "cell": {"a": 4.448, "c": 6.569}, "sites": [["Na", "2a", 0.75, 0.25, 0], ["Mg", "2b", 0.75, 0.25, 0.5], ["P", "2c", 0.25, 0.25, 0.2889]], "relaxed_in": "r²SCAN", "starting_structure": "a calculated one from the Alexandria database"}, "ground_state": {"method": "r²SCAN", "program": "dft", "energy_above_hull_meV_per_atom": 0, "band_gap_eV": 2.36, "magnetic_order": "none"}, "notes_on_the_results": {"notes": ["The gap with spin–orbit coupling is HSE06's, less the 0.02 eV that the coupling takes from the gap in r²SCAN on this structure."]}, "run_times": {"this_property": ["HSE06 single point with band energies (6 atoms, 64 k-points, bands at 2 k-points): 9 s on 16 vCPUs (Intel Xeon).", "r²SCAN+SOC single point with band energies (6 atoms, 64 k-points, with a search for the band edges over many further k-points): 7 s on 16 vCPUs (Intel Xeon).", "Together these used 4.3 vCPU-minutes.", "Of these, the runs added for a study of the band edges with spin–orbit coupling (methods run: r²SCAN+SOC) used 1.9 vCPU-minutes.", "A calculation may also rest on runs that weren't added for it."]}}